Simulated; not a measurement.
{"step": "Ti(CH3)(NH2)Cl3* → Ti(NH2)Cl3* + CH3*", "face": "TiN(100)", "about": "Part of a network of reactions for the thermal atomic layer deposition of TiN on itself. The slab was cut from the crystal at rev-vdW-DF2's lattice (a = 4.230 Å), and is 6.4 Å thick, with its lowest 50% of atoms held and N and Ti outermost. In rev-vdW-DF2 it had the lowest surface energy of 6 endings with the film's own formula, of 6 low-index faces that aren't polar, each in its smallest cell. In rev-vdW-DF2's tests of this slab with Cl, CO and an adatom, a finer k-mesh than the energies' moved an energy of adsorption by up to 0.03 eV (1.4%), a wider cell (where the site was the same) by 0.010 eV (0.5%), and more held layers by 0.12 eV (6.2%), where the percentages are of those energies' mean size. Its low work function can bring the program's warning of density in the vacuum, but 7.5 Å more vacuum moved the energies of NH₃, NH₂ and Br by under 0.001 eV (0.1% of their binding). Vibrations are taken on a rigid slab, so by the reduced mass the stretch of a bond to one of its N, other than H's, can be a quarter or more too low.", "method": "Plane-wave PAW DFT in our DFT code. rev-vdW-DF2 made the structures and vibrations, from starts that learned potentials proposed, and r²SCAN+rVV10, optB88-vdW and RPBE are single points on those structures. optB88-vdW is close kin to rev-vdW-DF2, so their agreement shows little, and RPBE has no dispersion, so it binds large fragments too weakly. A star marks what is adsorbed. Each fragment is alone in its cell on a clean face, where a film that grows is crowded and rough. Energies are electronic, with no zero-point energy unless they say so. The slab is Ti48N48, with its lowest 48 atoms held, in a cell of 1.07 nm² by 27.5 Å, with a dipole correction. Its k-mesh is 2×2 shifted for structures and 3×3 for energies, which are extrapolated from a Gaussian smearing of 0.2 eV. Each energy had a search for lower electronic states. rev-vdW-DF2's also tested for a magnet, and the other methods have spin only where it found one. Wavenumbers are with the slab held still, so by the reduced mass the stretch of a bond to one of its atoms is too low, by up to about half where that atom is much the lighter. Reactants and products are each at their lowest found, and apart, from runs that aren't among those timed here. Atoms count as bonded within 1.22 times the sum of their covalent radii plus 0.1 Å, and hollows of different stacking aren't told apart.", "search": "The learned potential PET-MAD began 18 scans and 40 guesses with the bonds half made, and refined the lowest, which it also tried at 24 other places. Another learned potential climbed from 32 copies of the lowest tops. DFT tried 3 of the lowest paths, and a lower one may exist. Moves between sites and conformers are taken to be faster than the step. One calculator jumped between all these structures, which is the likely cause of any warning on its trajectory's energy.", "known_errors": ["Against 15 barriers of small molecules on Ru, Rh, Ir and NiAl, derived from measurements (three are those of functionals that match molecular beams, one of them RPBE), the mean absolute error was 0.41 eV (46% of the mean size) in rev-vdW-DF2, 0.50 (55%) in r²SCAN+rVV10, 0.35 (39%) in optB88-vdW and 0.16 (18%) in RPBE. On average rev-vdW-DF2 put the 7 from the gas 0.56 eV (77%) too low, the 5 splittings on the surface 0.29 eV (31%) too low and the 3 recombinations 0.28 eV (22%) too high. In rev-vdW-DF2, 29 differences between them of over 0.2 eV (0.87 on average) were 58% off, and 86% had the right sign. So rev-vdW-DF2 missed our pass mark (0.2 eV and 25%, with differences under 50% off and 85% right in sign). RPBE met it. Trends between faces are barely tested. No measured case had a halogen, a precursor or a large ligand, or was on Mo or a silicide.", "In all 26 whole reactions that were checked against tabulated enthalpies (of metal halides, carbonyls and RuO₄), all four methods put the way from the gaseous precursor to the film too far uphill, by a mean 1.6 to 1.9 eV a molecule (47% to 57% of the mean size). Their spread doesn't show this error, and how it's shared among the steps is unknown.", "A random 162 steps were searched again on PET-MAD alone, about three times as hard and from another seed. In rev-vdW-DF2 its top was over 0.1 eV lower (about 14% of a typical barrier) in 24, and that much higher in 11. Only 10 of the lower ones were converged saddles that lead to the products, and those were at most 0.5 eV lower.", "As a test of the program alone, VASP made r²SCAN+rVV10 single points on the same structures for 1099 steps of smaller fragments without spin. Its barriers differed from our DFT code's by a mean 0.004 eV (0.6% of their mean size), and by at most 0.03."], "outcome": "The top is a saddle that was converged on DFT's forces, with a negative curvature along its mode. DFT relaxations from its two sides gave the structures before and after it. Those could stop at 0.05 eV/Å, so either may be a shelf and no true minimum.", "top_above_the_reactants_eV": {"rev-vdW-DF2": 1.03, "r²SCAN+rVV10": 1.14, "optB88-vdW": 1.04, "RPBE": 1.13, "range": "0.11 eV, 10% of their mean size (0.11 eV without RPBE)"}, "reaction_energy_eV": {"rev-vdW-DF2": -0.45, "r²SCAN+rVV10": -0.49, "optB88-vdW": -0.47, "RPBE": -0.43, "range": "0.06 eV, 13% of their mean size (0.04 eV without RPBE)", "signs": "agree"}, "rates": {"about": "By transition-state theory, at kT/h over the highest in free energy of the top and the two sides, with no tunnelling, diffusion or count of equivalent paths. Where two fragments meet, a constant is per site, and is to be multiplied by both coverages. The adsorbate's atoms vibrate harmonically on a rigid slab, with imaginary modes and those under 50 cm⁻¹ raised to that, which understates the entropy of what is loosely bound.", "°C": [200, 300, 400], "forward": {"rev-vdW-DF2_zero_point_change_to_the_top_eV": 0.0, "rev-vdW-DF2_prefactor_over_the_top_at_300_°C_per_s": "8.8e+11", "log10_rate_constant_per_s": {"rev-vdW-DF2": [1.0, 2.9, 4.2], "r²SCAN+rVV10": [-0.2, 1.9, 3.4], "optB88-vdW": [0.9, 2.8, 4.2], "RPBE": [-0.1, 2.0, 3.5], "range": [1.2, 1.0, 0.8], "range_without_RPBE": [1.2, 1.0, 0.8]}}, "backward": {"rev-vdW-DF2_zero_point_change_to_the_top_eV": 0.01, "rev-vdW-DF2_prefactor_over_the_top_at_300_°C_per_s": "7.3e+11", "log10_rate_constant_per_s": {"rev-vdW-DF2": [-4.0, -1.3, 0.7], "r²SCAN+rVV10": [-5.6, -2.6, -0.4], "optB88-vdW": [-4.4, -1.6, 0.4], "RPBE": [-4.9, -2.0, 0.0], "range": [1.6, 1.3, 1.1], "range_without_RPBE": [1.6, 1.3, 1.1]}}}, "in_rev-vdW-DF2": {"apart": {"Ti(CH3)(NH2)Cl3*": "Ti to 1 N and 4 Ti; Cl to 1 Ti (×3); N to 1 Ti", "Ti(NH2)Cl3*": "Ti to 1 N and 4 Ti; Cl to 1 Ti (×3); N to 1 Ti", "CH3*": "C to 1 Ti"}, "along_the_path": {"before": {"eV_against_the_top_on_the_structures_mesh": -0.76, "parting_Ti1–C2_Å": 2.22, "bonded": "Ti to 1 N and 4 Ti; C to 1 Ti; H to 1 Ti; Cl to 1 Ti (×2); N to 1 Ti"}, "top": {"eV_against_the_top_on_the_structures_mesh": 0.0, "parting_Ti1–C2_Å": 3.62, "bonded": "Ti to 1 N and 4 Ti; C to 2 Ti; H to 1 Ti; Cl to 1 Ti (×2); N to 1 Ti"}, "after": {"eV_against_the_top_on_the_structures_mesh": -1.35, "parting_Ti1–C2_Å": 5.06, "bonded": "Ti to 1 N and 4 Ti; C to 1 Ti; Cl to 1 Ti (×3); N to 1 Ti"}}, "at_the_top": {"bonds_to_the_slab_Å": {"Ti1–N(s)": [2.02], "Ti1–Ti(s)": [2.99, 3.06, 3.12, 3.13], "C2–Ti(s)": [2.42, 2.45], "H5–Ti(s)": [2.12], "Cl7–Ti(s)": [2.51], "Cl8–Ti(s)": [2.48], "N9–Ti(s)": [2.11]}, "own_bonds_Å": {"Ti1–Cl6": 2.28, "Ti1–Cl7": 2.36, "Ti1–Cl8": 2.44, "Ti1–N9": 2.09}, "bader_charge_e": -1.11, "bader_charges_e": {"Ti1": 1.77, "C2": -0.41, "Cl6": -0.61, "Cl7": -0.64, "Cl8": -0.67, "N9": -1.24}, "work_function_eV": {"clean": 3.17, "with_it": 4.61}, "d_band_centre_of_the_bonded_atoms_when_clean_eV": 0.79, "largest_move_of_a_slab_atom_Å": 0.27, "wavenumbers_cm-1": "53i 70 85 93 124 149 169 187 198 200 215 224 267 278 328 364 384 409 488 524 545 644 659 715 1166 1342 1405 1482 2720 2976 3068 3366 3450", "structure_Å": "Ti1 0.00 0.00 2.17; C2 1.83 -3.12 1.99; H3 2.28 -2.32 2.59; H4 0.96 -3.54 2.50; H5 2.56 -3.97 2.02; Cl6 -0.02 -1.43 3.95; Cl7 -0.42 2.30 2.47; Cl8 2.38 0.47 2.47; N9 -2.07 -0.28 2.13; H10 -2.59 0.54 2.46; H11 -2.35 -1.07 2.72; Ti(s) 2.20 0.39 0.00; Ti(s) -2.04 -0.48 0.03; Ti(s) 0.60 -2.24 0.06; Ti(s) -0.35 2.10 -0.03; N(s) 0.09 -0.06 0.15; Ti(s) 2.94 -3.76 -0.06"}}, "run_times": ["a search for a fragment's poses with the learned potential PET-MAD (107 atoms): 688 s on 16 vCPUs (AMD EPYC).", "a search for a step's saddles with the learned potential PET-MAD (107 atoms): 2,251 s on 16 vCPUs (AMD EPYC).", "rev-vdW-DF2 search for a saddle and its ends in our DFT code, with the learned potential PET-MAD choosing the steps, 2 runs (107 atoms): 1,181 to 4,619 s each on 16 vCPUs (Intel Xeon).", "rev-vdW-DF2 relaxation of a slab in our DFT code (96 atoms): 72 s on 16 vCPUs (Intel Xeon).", "rev-vdW-DF2 single point on a slab in our DFT code, with a search for lower electronic states, 3 runs (96 to 107 atoms): 30 to 1,072 s each on 16 vCPUs (AMD EPYC, Intel Xeon).", "r²SCAN+rVV10 single point on a slab in our DFT code, with a search for lower electronic states, 2 runs (96 to 107 atoms): 198 to 222 s each on 16 vCPUs (AMD EPYC).", "optB88-vdW single point on a slab in our DFT code, with a search for lower electronic states, 2 runs (96 to 107 atoms): 52 to 221 s each on 16 vCPUs (AMD EPYC, Intel Xeon).", "RPBE single point on a slab in our DFT code, with a search for lower electronic states, 2 runs (96 to 107 atoms): 109 to 204 s each on 16 vCPUs (Intel Xeon).", "searches for saddles and their ends with a learned potential, and not DFT (107 atoms): 25 s on one shared H100.", "rev-vdW-DF2 force constants of an adsorbate by finite differences in our DFT code, 2 runs (107 atoms): 438 to 560 s each on 16 vCPUs (AMD EPYC)."]}